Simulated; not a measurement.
{"formula": "ScZnAl2", "space_group": "Cmcm", "property": "relaxed structure and formation energy", "method": {"name": "r²SCAN", "program": "dft", "known_error": "On alloys and other crystals with few anions or none in our tests, it missed measured formation enthalpies by 0.05 eV per atom and volumes by 1.5% on average. Its competing phases and elements may have used any of our builds. Put on one zero, their energies agreed within 0.13 meV per atom in nine of ten, but about one magnetic run in fifty ended in another state."}, "notes": ["A learned potential took the relaxation's first steps, and DFT finished it. No distortion of lower symmetry was looked for, except any that an order of spins or orbitals brings, so the crystal may be unstable against one.", "The hull is built from a list of measured and predicted phases of these elements, in the same method. Most of those were relaxed by a learned potential and then loosely by DFT, which in a few left the potential's cell as it was.", "In our tests the cohesive energies of 22 transition metals missed by 0.4 eV per atom on average, and a compound carries its elements' errors in proportion.", "The states at the Fermi level are averaged over about 0.1 eV.", "The formation energy is relative to hcp Sc (ferromagnetic in r²SCAN, unlike the real metal; the moments lower that metal by about 40 meV per Sc atom), hcp Zn and fcc Al."], "structure": {"cell": {"a": 5.858, "b": 9.917, "c": 4.632}, "sites": [["Sc", "4c", 0, 0.1652, 0.25], ["Zn", "4c", 0, 0.6647, 0.25], ["Al", "8g", 0.2341, 0.4205, 0.25]], "relaxed_in": "r²SCAN", "before_relaxation": {"source": "a calculated one from the Open Quantum Materials Database", "space_group": "Cmcm", "cell": {"a": 5.898, "b": 9.943, "c": 4.659}, "sites": [["Sc", "4c", 0, 0.164, 0.25], ["Zn", "4c", 0, 0.6658, 0.25], ["Al", "8g", 0.2341, 0.42, 0.25]]}}, "values": {"formation_energy_eV_per_atom": -0.399, "energy_above_hull_meV_per_atom": 49, "cohesive_energy_eV_per_atom": 3.57, "band_gap_eV": 0.0, "states_at_fermi_level_per_eV_per_atom": 0.28, "unenhanced_sommerfeld_coefficient_mJ_per_K2_per_mol_of_atoms": 0.65, "density_g_per_cm3": 4.06, "volume_Å3_per_atom": 16.82, "magnetic_order": "none", "dimensions_of_bonding": 3, "is_polar": false, "nearest_neighbours_Å": {"Al–Al": 2.74, "Zn–Al": 2.78, "Sc–Zn": 2.87}, "neighbours": {"Sc": "4 Zn (2 at 2.87 and 2 at 2.93 Å) and 8 Al (4 at 2.88 and 4 at 2.92 Å) [anticuboctahedron]", "Zn": "8 Al (2 at 2.78, 4 at 2.82 and 2 at 2.98 Å) and 4 Sc (2 at 2.87 and 2 at 2.93 Å) [anticuboctahedron]", "Al": "4 Al (1 at 2.74, 2 at 2.80 and 1 at 3.12 Å), 4 Zn (1 at 2.78, 2 at 2.82 and 1 at 2.98 Å) and 4 Sc (2 at 2.88 and 2 at 2.92 Å) [anticuboctahedron]"}, "lowest_mixture_of_other_formulas": [{"formula": "Sc2ZnAl5", "space_group": "Pbam", "share_of_atoms": 0.8, "formation_energy_eV_per_atom": -0.47, "structure_is_by_analogy": true}, {"formula": "ScZn3", "space_group": "Pnma", "share_of_atoms": 0.2, "formation_energy_eV_per_atom": -0.359, "structure_is_by_analogy": true}], "energy_above_that_mixture_meV_per_atom": 49}, "notes_on_the_results": {"notes": ["Another structure of this formula, one from Alexandria in space group P4/mmm, lies 46 meV per atom below the crystal. That structure has a formation energy of −0.445 eV per atom and 16.8 Å³ per atom, and is listed with 4 atoms in its primitive cell. On its own mesh of k-points, that structure's gap is zero in r²SCAN.", "No lower state came from starting with parallel or opposed spins."]}, "run_times": {"relaxation_and_ground_state": ["The learned potential PET-MAD, first guess at the structure, which DFT may not use (8 atoms): 11 s on 4 vCPUs (AMD EPYC).", "r²SCAN single point, 9 runs (8 atoms): from 5 s (240 k-points, light settings) to 14 s (252 k-points, spin-polarised, light settings) on 4 vCPUs (Intel Xeon), summing to 77 s.", "r²SCAN single point, 4 runs (16 atoms, spin-polarised, light settings): from 8 s (126 k-points) to 11 s (120 k-points) on 16 vCPUs (Intel Xeon), summing to 36 s.", "r²SCAN relaxation, 2 runs (8 atoms): 10 s (288 k-points, 7 steps) and 15 s (756 k-points, 4 steps) on 16 vCPUs (Intel Xeon).", "r²SCAN single point with band energies (8 atoms, 336 k-points, bands at 266 k-points): 8 s on 16 vCPUs (Intel Xeon).", "Together these used 24 vCPU-minutes."]}}